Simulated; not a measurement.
{"formula": "Na2YPuO4", "space_group": "P2/m", "property": "effective masses", "method": {"name": "r²SCAN without spin–orbit coupling or phonons, as the bare bands' conductivity masses, averaged over each edge's carriers at 300 K", "program": "The DFT code and BoltzTraP2 26.3.1"}, "notes": ["A carrier's mass is the harmonic mean over directions.", "The distance to the next band is the least at one k-point, among the states within 0.1 eV of the edge.", "The masses are averaged over magnetic domains.", "The moments are held in their order, which a real crystal may have lost at 300 K. Another order, even of nearly the same energy, can halve or double a heavy mass.", "Values are capped at 50 mₑ. A heavier mass is only rough, and the interpolation's noise can make it far too light.", "The magnetic cell is 4 times as large as the crystal's primitive cell. That folds the bands, so the next band can be the same one, brought from another wavevector.", "In reality an actinide's 5f bands are much changed by spin–orbit coupling and by correlation, which are left out, so the figures for any edge that is made of them are only a rough guide.", "The remaining notes are on the crystal's structure and ground state.", "A partly filled 5f shell has several states in r²SCAN, and a calculation can end in one that is up to 0.1 eV per atom above the lowest, with another gap and another ranking of the magnetic orders.", "r²SCAN puts the filled 5f levels of plutonium too high and the empty ones too low, so the real gap may be much wider than r²SCAN's, as it was by 1.5 to 2 eV in our tests of three dioxides.", "With spin–orbit coupling a gap in r²SCAN is usually too narrow, so it needn't be nearer the real one than the gap without.", "r²SCAN can choose the wrong magnetic order, or give one to a crystal that really has none."], "caution": "Some of these results are doubtful; see the notes after them.", "values": {"electron_mass_mₑ": 11, "electron_masses_by_direction_mₑ": {"along b": 6.9, "along c": 8.7, "normal to the bc plane": "over 50"}, "electron_density_of_states_mass_mₑ": 10, "effective_density_of_conduction_states_at_300_K_per_cm3": 8.4e+20, "distance_to_the_next_conduction_band_of_its_spin_eV": 0.15, "hole_mass_mₑ": 44, "hole_masses_by_direction_mₑ": {"along b": 31, "at 6° from c": 34, "at 6° from the normal to the bc plane": "over 50"}, "hole_density_of_states_mass_mₑ": 16, "effective_density_of_valence_states_at_300_K_per_cm3": 1.6e+21, "distance_to_the_next_valence_band_of_its_spin_eV": 0.0}, "structure": {"cell": {"a": 5.884, "b": 3.448, "c": 6.048, "beta": 110.29}, "sites": [["Na", "1a", 0, 0, 0], ["Na", "1f", 0, 0.5, 0.5], ["Y", "1e", 0.5, 0.5, 0], ["Pu", "1g", 0.5, 0, 0.5], ["O", "2m", 0.2852, 0, 0.7679], ["O", "2n", 0.2829, 0.5, 0.2504]], "relaxed_in": "r²SCAN", "starting_structure": "a calculated one from the Alexandria database"}, "ground_state": {"method": "r²SCAN", "program": "dft", "energy_above_hull_meV_per_atom": 19, "magnetic_order": "antiferromagnetic"}, "notes_on_the_results": {"notes": ["Electrons: 6.91 mₑ along b, 8.71 along c and 410 normal to the bc plane, with a harmonic mean of 11.5. Their density-of-states mass, with all bands and valleys, is 10.4 mₑ. At the edge's own wavevector, the next band of its spin lies 0.25 eV higher. Among the states within 0.1 eV of the edge, that vertical distance falls to about 0.15 eV.", "Holes: 30.6 mₑ along b, 34.1 at 6° from c and 150 at 6° from the normal to the bc plane, with a harmonic mean of 43.6. Their density-of-states mass, with all bands and valleys, is 15.8 mₑ. At the edge's own wavevector, the next band of its spin lies 0.14 eV lower. Among the states within 0.1 eV of the edge, that vertical distance falls to zero.", "HSE06 puts a band edge in another valley, so the masses may differ from these.", "The gap of these bands, 0.96 eV, is well under HSE06's, 2.69, so their edges may be other states than the real ones, or have other shapes.", "The remaining notes are on the crystal's structure and ground state.", "The ground state's moments on plutonium are the spins alone, without the orbital moments that spin–orbit coupling brings. The real moments on plutonium, and their order, may be quite different, or they may vanish.", "The ground state's band edges weren't searched for again with spin–orbit coupling, so its gap with that may be too wide."], "on_the_method": {"known_error": "We have no test on magnets or on bands as narrow as its electrons' and holes', whose masses depend strongly on the functional, and whose real carriers often hop as small polarons."}}, "run_times": {"this_property": ["r²SCAN single point with band energies, 4 runs (32 atoms, 90 k-points, spin-polarised): from 3.5 min (bands at 62 k-points) to 22 min (bands at 320 k-points) on 16 vCPUs (Intel Xeon), summing to 48 min.", "BoltzTraP2, band interpolation and Boltzmann transport (32 atoms, 20 bands, 203 irreducible k-points): 5 s on 4 vCPUs (AMD EPYC).", "Together these used 13 vCPU-hours."]}}